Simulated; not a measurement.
{"formula": "NiPt6Cu", "space_group": "C2/m", "property": "plasma frequency and Fermi velocity", "method": {"name": "r²SCAN", "program": "The DFT code and BoltzTraP2 26.3.1", "known_error": "In our tests on 28 metals, its plasma frequencies missed the measured ones by 13% in the median and were mostly too high, most of all in the magnets Fe and FeSn, at 1.7 and 2.6 times the measured."}, "notes": ["The sums over the Fermi surface are at 300 K, without spin–orbit coupling. The plasma frequency is Drude's, unscreened. All electrons are taken to have one mean free path λ, which isn't calculated. Correlations that make electrons heavier are left out.", "These are the figures of the magnetic order that is given, and can change much with that order.", "The remaining notes are on the crystal's structure and ground state.", "r²SCAN can give a metal moments that are too large, or that the real one lacks, and can choose the wrong order."], "caution": "Some of these results are doubtful; see the notes after them.", "values": {"plasma_frequency_eV": 4.33, "rms_fermi_velocity_1e5_m_per_s": 3.08, "resistivity_times_mean_free_path_1e-16_ohm_m2": 10.1, "lowest_plasma_frequency_eV": 4.25, "highest_plasma_frequency_eV": 4.41, "resistivity_times_mean_free_path_along_best_axis_1e-16_ohm_m2": 9.43, "resistivity_times_mean_free_path_along_worst_axis_1e-16_ohm_m2": 11.1, "spin_polarisation_of_current_percent": 32}, "structure": {"cell": {"a": 8.639, "b": 3.874, "c": 7.686, "beta": 116.26}, "sites": [["Ni", "2a", 0, 0, 0], ["Pt", "4i", 0.2501, 0, 0.3755], ["Pt", "4i", 0.2443, 0, 0.8732], ["Pt", "4i", 0.4982, 0, 0.7544], ["Cu", "2c", 0, 0, 0.5]], "relaxed_in": "r²SCAN", "starting_structure": "a calculated one from the Alexandria database"}, "ground_state": {"method": "r²SCAN", "program": "dft", "energy_above_hull_meV_per_atom": 43, "magnetic_order": "ferromagnetic"}, "notes_on_the_results": {"notes": ["The plasma frequency is 4.41 eV along b, 4.33 at 17° from a and 4.25 at 17° from the normal to the ab plane, with a root mean square of 4.33.", "The resistivity times λ is 9.43 × 10⁻¹⁶ Ω m² along b, 9.87 at 17° from c and 11.1 at 17° from the normal to the bc plane, with a harmonic mean of 10.1.", "The mean plasma frequency is 3.52 eV for the majority spin and 2.52 eV for the minority spin, which add in squares. In these sums the two spins have 0.41 and 0.69 states per eV and atom, with root-mean-square velocities of 4.10 and 2.26 × 10⁵ m/s. With one relaxation time, the current's spin polarisation is 32%, in favour of the majority spin.", "A check of the slopes at some points suggests that the interpolation makes the plasma frequency about 4% too low."]}, "run_times": {"this_property": ["r²SCAN single point with band energies, 37 runs (8 atoms, 864 k-points, spin-polarised): from 41 s (bands at 455 k-points) to 2.1 min (bands at 520 k-points) on 16 vCPUs (Intel Xeon), summing to 39 min.", "BoltzTraP2, band interpolation and Boltzmann transport, 3 runs (8 atoms): from 11 s (16 bands, 163 irreducible k-points) to 25 s (17 bands, 1,363 irreducible k-points) on 4 vCPUs (AMD EPYC), summing to 53 s.", "BoltzTraP2, band interpolation and Boltzmann transport, 2 runs (8 atoms, 17 bands): 50 s (3,727 irreducible k-points) and 4.8 min (10,918 irreducible k-points) on 32 vCPUs (AMD EPYC).", "Together these used 13 vCPU-hours."]}}